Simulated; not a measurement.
{"formula": "Sr6Sc2Al4O15", "space_group": "C2", "property": "point defect", "of": {"defect": "Al vacancy", "site": ["Al", "4c", 0.1923, 0.0352, 0.7552]}, "method": {"name": "r²SCAN supercell at one k-point, searched from several starting structures in PBEsol, corrected for its size, and set against HSE06's band edges", "program": "VASP 6.6.1, with our DFT code for the band edges and the permittivity, and pydefect 0.10.1 for the correction"}, "notes": ["At a charge of −1 or above, the vacancy's holes can bond the anions around it in many ways. So further starting structures brought those anions together, or moved one towards the empty site. The most promising new structures, if any, were also relaxed in r²SCAN, and count where it finds them clearly lower. A still lower one isn't ruled out.", "The remaining notes are on the crystal's structure and ground state.", "The gap in r²SCAN is typically 20 to 30% too narrow, by our tests."], "structure": {"cell": {"a": 17.215, "b": 5.626, "c": 7.559, "beta": 91.33}, "sites": [["Sr", "2a", 0, 0, 0], ["Sr", "2b", 0, 0.9401, 0.5], ["Sr", "4c", 0.1621, 0.5464, 0.9722], ["Sr", "4c", 0.1736, 0.5268, 0.4983], ["Sc", "4c", 0.1583, 0.0263, 0.2489], ["Al", "4c", 0.0153, 0.5007, 0.2283], ["Al", "4c", 0.1923, 0.0352, 0.7552], ["O", "2a", 0, 0.4846, 0], ["O", "4c", 0.0549, 0.2225, 0.2779], ["O", "4c", 0.0707, 0.6064, 0.6894], ["O", "4c", 0.0874, 0.7222, 0.2537], ["O", "4c", 0.1401, 0.03, 0.9535], ["O", "4c", 0.1616, 0.0296, 0.5303], ["O", "4c", 0.2383, 0.3012, 0.2278], ["O", "4c", 0.2472, 0.3006, 0.7664]], "relaxed_in": "r²SCAN", "starting_structure": "a guess, made by putting other elements into another crystal's structure, and relaxing or resizing it with learned potentials"}, "values": {"host_band_gap_eV": 5.78, "stable_charges": [3, 2, 1, 0, -2, -3], "further_charges_may_be_stable": true, "transition_levels": [{"charges": "+3/+2", "above_valence_band_eV": 1.04, "below_conduction_band_eV": 4.73}, {"charges": "+2/+1", "above_valence_band_eV": 1.17, "below_conduction_band_eV": 4.61}, {"charges": "+1/0", "above_valence_band_eV": 1.71, "below_conduction_band_eV": 4.07}, {"charges": "0/-2", "above_valence_band_eV": 1.87, "below_conduction_band_eV": 3.9}, {"charges": "-2/-3", "above_valence_band_eV": 2.05, "below_conduction_band_eV": 3.72}], "formation_energy_with_fermi_level_at_valence_band_top_eV": {"+3": 0.26, "+2": 1.3, "+1": 2.47, "0": 4.18, "-1": 6.1, "-2": 7.92, "-3": 9.98}, "formation_energy_with_fermi_level_in_mid_gap_eV": 1.32, "growth_for_these_energies": {"favours_the_defect": "most", "chemical_potentials_from_elements_at_0_K_eV": {"Al": -7.13}, "in_equilibrium_with": ["O₂ gas at 1000 K and 1 bar", "solid Sr₂ScAlO₅ (structure by analogy)", "solid SrO from the Materials Project"]}, "opposite_growth": {"chemical_potentials_from_elements_at_0_K_eV": {"Al": -0.19}, "in_equilibrium_with": ["solid Sr₂ScAlO₅ (structure by analogy)", "solid SrAl₄ from the Materials Project", "solid Sr₆Al₇O₁₆ (structure by analogy)"], "adds_to_formation_energy_eV": 6.94}, "unpaired_electrons": {"+3": 0, "+2": 1, "+1": 0, "0": 1, "-2": 1, "-3": 0}, "capture_of_a_carrier": {"charge_before": -2, "captures": "electron", "zero_phonon_line_eV": 3.72, "relaxation_energy_eV": 1.6, "mean_phonon_energy_meV": 52, "huang_rhys_factor": 30.6, "classical_barrier_to_nonradiative_capture_eV": 0.71, "emission_peak_if_radiative_eV": 2.12, "emission_width_at_300_K_eV": 0.78}}, "ground_state": {"method": "r²SCAN", "program": "our DFT code", "energy_above_hull_meV_per_atom": 0, "magnetic_order": "none"}, "notes_on_the_results": {"notes": ["Charges from +3 to −3 were calculated, in a supercell of 108 atoms whose images lie 11.7 Å apart. There, at one mean-value k-point, away from Γ, VASP relaxed 57 defect structures with PBEsol, and then, with r²SCAN, the best at each charge that the defect held. A relaxation stops, often at its first step in the second functional, once it is predicted to gain under 4 meV more in the first or 8 meV in the second, and that gain is counted. One that runs out of steps may have up to 50 meV left. The size correction (after Kumagai and Oba) uses a static permittivity of 13.2 to 18.2 by axis. Of two sites it is on the one that is lowest at a charge of −3, by 0.15 eV in PBEsol. Its other charges were started only there, and on another site its levels may differ.", "Aligned by the mean electrostatic potential, HSE06's valence-band top lies 0.77 eV below r²SCAN's, and its conduction-band bottom 0.20 eV above r²SCAN's, whose gap is 4.81 eV with the supercell's settings. Unless it is said below, a deep level stays put while those edges move, so its depth changes by that edge's shift.", "The level (0/−2) takes more than one electron at once, but there the charge −1 lies 0.05 eV higher, so near that a negative U isn't shown.", "At a charge of −3, its 4 nearest O (at first 1.77 Å away) move about 0.25 Å outwards. At a charge of −2, with one unpaired electron and 74% of the atoms' spin on one O, its 4 nearest O (at first 1.77 Å away) move about 0.2 Å outwards. At a charge of 0, with one unpaired electron and 73% of the atoms' spin on two O, one O atom nearby moves 1.2 Å, and then has 1 O at 1.40 Å. At a charge of +1, one O atom nearby moves 1.4 Å towards the site, and then has 2 O at 1.47 Å. At a charge of +2, with one unpaired electron and 72% of the atoms' spin on one O, one O atom nearby moves 1.4 Å towards the site, and then has 2 O at 1.44 Å.", "At a charge of −2 the defect can capture an electron from the conduction-band bottom, which frees 3.72 eV. The atoms then move, by 3.8 amu^½ Å in mass-weighted distance, and give 1.60 eV to phonons, so the emission peaks at 2.12 eV. Of that relaxation, 0.41 eV is the correction for the cell's size, mostly for the ions' polarisation beyond it. The motion and its forces are only those within the cell. By the forces that set off that motion, the phonons' mean energy is 52 meV, and so the Huang–Rhys factor is 31. That makes the band 0.68 eV wide at half its height in the cold, and 0.78 eV at 300 K. The two states' parabolas cross 0.71 eV up, which is the classical barrier to capture without light. Any error in HSE06's gap passes into these energies. Stiff modes rule the phonons' mean energy, so the Huang–Rhys factor is a lower bound. The electron is taken from its band's edge, though by this method it first traps itself in this crystal, by perhaps 0.50 eV, which would lower the zero-phonon line by as much. In our tests in GaN, this method's emission peaks were 0.15 to 0.9 eV too low.", "O₂ is taken as no richer than at 1000 K and 1 bar, and all else is at 0 K. With the Fermi level less than 2.45 eV below the conduction-band bottom its energy is below zero, so it would form until it had pushed the Fermi level back.", "The charge +2 is stable by only 0.06 eV, which is within this method's error, so it may not be stable at all. Its structure at a charge of +3 isn't described here, and may differ by bonds that are broken or made. Only the nearest neighbours are listed, so longer bonds may be left out. HSE06 often makes so wide a gap too narrow, by a few tenths of an eV or, in the widest, by over 2 eV, so levels may lie further from one edge or both than is given, and one just inside the true gap may be missed. The edges' error also passes into the formation energies of charged states, and of those with a shallow or localised carrier."], "on_the_method": {"known_error": "This sort of defect wasn't checked systematically, but donors' levels deeper than 0.1 eV were 0.4 eV from measured ones on average, and anion vacancies' 0.6 eV; formation energies were 0.5 eV off for Schottky and Frenkel pairs, nearly all in halides, and a like calculation of neutral oxygen vacancies was 0.8 eV off."}}, "run_times": {"this_property": ["Our DFT code, r²SCAN single point (27 atoms, 24 k-points): 25 s on 4 vCPUs (Intel Xeon).", "Our DFT code, HSE06 single point with band energies (27 atoms, 15 k-points, bands at 2 k-points): 97 s on 16 vCPUs (Intel Xeon).", "Our DFT code, r²SCAN single point with band energies (27 atoms, 50 k-points, bands at 4 k-points): 13 s on 16 vCPUs (Intel Xeon).", "Our DFT code, r²SCAN DFPT Γ-point phonons, permittivity and Born charges with their ground state (27 atoms, 24 k-points, further k-points of its own for the field's response): 82 s on 16 vCPUs (Intel Xeon).", "pydefect, finite-size charge corrections, 63 runs: 2 to 4 s each on 4 vCPUs, summing to 2.8 min.", "Its runs, timed or not, include those on the perfect crystal, and any on an element, but not those behind its hull of competing phases."]}}